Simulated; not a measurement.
{"formula": "C15H23NO5", "space_group": "P1", "property": "electric field gradients and quadrupole couplings", "method": {"name": "r²SCAN+rVV10", "program": "dft", "known_error": "In our tests on 74 crystals, 83 quadrupole couplings of various elements lay typically 10% from the measured ones, and within 25% four times in five, though small ones can be far off."}, "notes": ["The gradients are for atoms at rest. Vzz is the tensor's principal value of largest size. A coupling is the size of eQVzz/h, for the isotope's tabulated quadrupole moment Q (Stone, IAEA, INDC(NDS)-0833, 2021). A site's number counts its element's sites in the structure's order.", "Our tests had no ²H, and no ¹⁴N in a molecule. Where water or a CH₃, NH₃ or NH₄ group turns, a measured coupling is an average, and can be far smaller.", "The remaining notes are on the crystal's structure and ground state.", "In a crystal of molecules, the gap in r²SCAN+rVV10 was typically 35 to 45% narrower than by G₀W₀ in our tests."], "caution": "Some of these results are doubtful; see the notes after them.", "structure": {"cell": {"a": 6.082, "b": 7.807, "c": 8.508, "alpha": 70.68, "beta": 71.23, "gamma": 82.26}, "sites": [["C", "1a", 0, 0, 0], ["C", "1a", 0.0043, 0.8145, 0.1417], ["C", "1a", 0.0114, 0.3991, 0.4455], ["C", "1a", 0.0626, 0.139, 0.0687], ["C", "1a", 0.1446, 0.9147, 0.4073], ["C", "1a", 0.1829, 0.0043, 0.8274], ["C", "1a", 0.2361, 0.4471, 0.3839], ["C", "1a", 0.3956, 0.4136, 0.2321], ["C", "1a", 0.4517, 0.4865, 0.7378], ["C", "1a", 0.608, 0.4855, 0.1463], ["C", "1a", 0.7162, 0.9672, 0.5248], ["C", "1a", 0.7582, 0.0453, 0.9761], ["C", "1a", 0.8493, 0.4518, 0.591], ["C", "1a", 0.9139, 0.9597, 0.365], ["C", "1a", 0.9287, 0.6638, 0.0974], ["H", "1a", 0.0427, 0.2769, 0.9855], ["H", "1a", 0.1292, 0.7888, 0.5153], ["H", "1a", 0.143, 0.9112, 0.7697], ["H", "1a", 0.1845, 0.7793, 0.1439], ["H", "1a", 0.1814, 0.0245, 0.447], ["H", "1a", 0.1907, 0.1416, 0.7357], ["H", "1a", 0.2452, 0.1164, 0.0683], ["H", "1a", 0.2906, 0.9002, 0.297], ["H", "1a", 0.2933, 0.5207, 0.4513], ["H", "1a", 0.285, 0.4657, 0.7267], ["H", "1a", 0.355, 0.9656, 0.845], ["H", "1a", 0.3376, 0.3304, 0.1741], ["H", "1a", 0.4682, 0.4057, 0.8653], ["H", "1a", 0.4675, 0.629, 0.7214], ["H", "1a", 0.5524, 0.9911, 0.4931], ["H", "1a", 0.6256, 0.6466, 0.2949], ["H", "1a", 0.628, 0.0449, 0.0995], ["H", "1a", 0.7154, 0.4569, 0.0281], ["H", "1a", 0.7127, 0.8395, 0.6289], ["H", "1a", 0.7105, 0.9482, 0.9257], ["H", "1a", 0.7397, 0.078, 0.5685], ["H", "1a", 0.7559, 0.1803, 0.8828], ["H", "1a", 0.9433, 0.331, 0.3795], ["O", "1a", 0.0545, 0.6059, 0.9811], ["O", "1a", 0.6268, 0.4309, 0.6019], ["O", "1a", 0.8571, 0.8225, 0.3073], ["O", "1a", 0.8988, 0.5086, 0.6925], ["O", "1a", 0.9137, 0.1317, 0.2382], ["N", "1a", 0.7067, 0.6049, 0.1891]], "relaxed_in": "r²SCAN+rVV10", "starting_structure": "a measured one from the Crystallography Open Database"}, "values": {"sites": {"C1": {"Vzz_1e21_V_per_m2": 0.64, "asymmetry": 0.37}, "C2": {"Vzz_1e21_V_per_m2": 3.42, "asymmetry": 0.16}, "C3": {"Vzz_1e21_V_per_m2": 1.82, "asymmetry": 0.8}, "C4": {"Vzz_1e21_V_per_m2": 3.74, "asymmetry": 0.29}, "C5": {"Vzz_1e21_V_per_m2": 0.57, "asymmetry": 0.7}, "C6": {"Vzz_1e21_V_per_m2": 0.74, "asymmetry": 0.41}, "C7": {"Vzz_1e21_V_per_m2": 3.81, "asymmetry": 0.22}, "C8": {"Vzz_1e21_V_per_m2": 1.47, "asymmetry": 0.37}, "C9": {"Vzz_1e21_V_per_m2": 4.93, "asymmetry": 0.13}, "C10": {"Vzz_1e21_V_per_m2": -3.57, "asymmetry": 0.53}, "C11": {"Vzz_1e21_V_per_m2": 0.78, "asymmetry": 0.16}, "C12": {"Vzz_1e21_V_per_m2": 0.58, "asymmetry": 0.33}, "C13": {"Vzz_1e21_V_per_m2": -3.52, "asymmetry": 0.79}, "C14": {"Vzz_1e21_V_per_m2": -3.86, "asymmetry": 0.83}, "C15": {"Vzz_1e21_V_per_m2": 3.37, "asymmetry": 0.73}, "H1": {"Vzz_1e21_V_per_m2": 2.62, "asymmetry": 0.07, "isotope": "2H", "quadrupole_coupling_size_MHz": 0.181, "highest_NQR_line_MHz": 0.139}, "H2": {"Vzz_1e21_V_per_m2": 2.72, "asymmetry": 0.02, "isotope": "2H", "quadrupole_coupling_size_MHz": 0.188, "highest_NQR_line_MHz": 0.142}, "H3": {"Vzz_1e21_V_per_m2": 2.8, "asymmetry": 0.04, "isotope": "2H", "quadrupole_coupling_size_MHz": 0.193, "highest_NQR_line_MHz": 0.147}, "H4": {"Vzz_1e21_V_per_m2": 2.59, "asymmetry": 0.05, "isotope": "2H", "quadrupole_coupling_size_MHz": 0.179, "highest_NQR_line_MHz": 0.137}, "H5": {"Vzz_1e21_V_per_m2": 2.79, "asymmetry": 0.03, "isotope": "2H", "quadrupole_coupling_size_MHz": 0.193, "highest_NQR_line_MHz": 0.146}, "H6": {"Vzz_1e21_V_per_m2": 2.75, "asymmetry": 0.03, "isotope": "2H", "quadrupole_coupling_size_MHz": 0.19, "highest_NQR_line_MHz": 0.144}, "H7": {"Vzz_1e21_V_per_m2": 2.61, "asymmetry": 0.06, "isotope": "2H", "quadrupole_coupling_size_MHz": 0.18, "highest_NQR_line_MHz": 0.138}, "H8": {"Vzz_1e21_V_per_m2": 2.85, "asymmetry": 0.02, "isotope": "2H", "quadrupole_coupling_size_MHz": 0.197, "highest_NQR_line_MHz": 0.149}, "H9": {"Vzz_1e21_V_per_m2": 2.83, "asymmetry": 0.05, "isotope": "2H", "quadrupole_coupling_size_MHz": 0.196, "highest_NQR_line_MHz": 0.149}, "H10": {"Vzz_1e21_V_per_m2": 2.7, "asymmetry": 0.08, "isotope": "2H", "quadrupole_coupling_size_MHz": 0.186, "highest_NQR_line_MHz": 0.144}, "H11": {"Vzz_1e21_V_per_m2": 2.8, "asymmetry": 0.04, "isotope": "2H", "quadrupole_coupling_size_MHz": 0.194, "highest_NQR_line_MHz": 0.147}, "H12": {"Vzz_1e21_V_per_m2": 2.91, "asymmetry": 0.1, "isotope": "2H", "quadrupole_coupling_size_MHz": 0.201, "highest_NQR_line_MHz": 0.156}, "H13": {"Vzz_1e21_V_per_m2": 2.81, "asymmetry": 0.08, "isotope": "2H", "quadrupole_coupling_size_MHz": 0.194, "highest_NQR_line_MHz": 0.15}, "H14": {"Vzz_1e21_V_per_m2": 2.8, "asymmetry": 0.08, "isotope": "2H", "quadrupole_coupling_size_MHz": 0.193, "highest_NQR_line_MHz": 0.149}, "H15": {"Vzz_1e21_V_per_m2": 2.83, "asymmetry": 0.03, "isotope": "2H", "quadrupole_coupling_size_MHz": 0.196, "highest_NQR_line_MHz": 0.148}, "H16": {"Vzz_1e21_V_per_m2": 3.54, "asymmetry": 0.16, "isotope": "2H", "quadrupole_coupling_size_MHz": 0.245, "highest_NQR_line_MHz": 0.193}, "H17": {"Vzz_1e21_V_per_m2": 2.8, "asymmetry": 0.02, "isotope": "2H", "quadrupole_coupling_size_MHz": 0.194, "highest_NQR_line_MHz": 0.146}, "H18": {"Vzz_1e21_V_per_m2": 2.73, "asymmetry": 0.08, "isotope": "2H", "quadrupole_coupling_size_MHz": 0.189, "highest_NQR_line_MHz": 0.145}, "H19": {"Vzz_1e21_V_per_m2": 2.77, "asymmetry": 0.03, "isotope": "2H", "quadrupole_coupling_size_MHz": 0.192, "highest_NQR_line_MHz": 0.145}, "H20": {"Vzz_1e21_V_per_m2": 2.79, "asymmetry": 0.03, "isotope": "2H", "quadrupole_coupling_size_MHz": 0.193, "highest_NQR_line_MHz": 0.146}, "H21": {"Vzz_1e21_V_per_m2": 2.81, "asymmetry": 0.04, "isotope": "2H", "quadrupole_coupling_size_MHz": 0.194, "highest_NQR_line_MHz": 0.148}, "H22": {"Vzz_1e21_V_per_m2": 2.81, "asymmetry": 0.03, "isotope": "2H", "quadrupole_coupling_size_MHz": 0.194, "highest_NQR_line_MHz": 0.147}, "H23": {"Vzz_1e21_V_per_m2": 2.74, "asymmetry": 0.07, "isotope": "2H", "quadrupole_coupling_size_MHz": 0.189, "highest_NQR_line_MHz": 0.145}, "O1": {"Vzz_1e21_V_per_m2": -15.3, "asymmetry": 0.08, "isotope": "17O", "quadrupole_coupling_size_MHz": 9.49, "highest_NQR_line_MHz": 2.84}, "O2": {"Vzz_1e21_V_per_m2": 15.3, "asymmetry": 0.4, "isotope": "17O", "quadrupole_coupling_size_MHz": 9.45, "highest_NQR_line_MHz": 2.75}, "O3": {"Vzz_1e21_V_per_m2": -18.3, "asymmetry": 0.92, "isotope": "17O", "quadrupole_coupling_size_MHz": 11.3, "highest_NQR_line_MHz": 3.04}, "O4": {"Vzz_1e21_V_per_m2": -14.0, "asymmetry": 0.13, "isotope": "17O", "quadrupole_coupling_size_MHz": 8.65, "highest_NQR_line_MHz": 2.59}, "O5": {"Vzz_1e21_V_per_m2": -17.9, "asymmetry": 0.96, "isotope": "17O", "quadrupole_coupling_size_MHz": 11.1, "highest_NQR_line_MHz": 2.95}, "N": {"Vzz_1e21_V_per_m2": -6.46, "asymmetry": 0.22, "Vzz_axis": "at 89° to the line to its nearest atom, an H", "isotope": "14N", "quadrupole_coupling_size_MHz": 3.19, "highest_NQR_line_MHz": 2.57}}}, "ground_state": {"method": "r²SCAN+rVV10", "program": "dft", "energy_above_hull_meV_per_atom": 168, "magnetic_order": "none"}, "notes_on_the_results": {"notes": ["By Löwdin's projections, N's p orbital along the axis of Vzz holds 1.56 electrons, and the two across it 1.25 each on average. These counts move charge from anions to cations, so they compare only between sites with like neighbours, and to about 0.03 electron. In our tests such counts followed large changes of a gradient, but not always those of about 10%.", "Where the asymmetry is near 1, Vzz's sign and axis say little.", "The remaining notes are on the crystal's structure and ground state.", "Its volume ends 6% smaller than in the measured structure from which it began. The calculation leaves out thermal and zero-point expansion."]}, "run_times": {"this_property": ["r²SCAN+rVV10 single point with electric field gradients (44 atoms, 112 k-points): 32 s on 16 vCPUs (Intel Xeon).", "r²SCAN+rVV10 single point (44 atoms, 112 k-points): 49 s on 16 vCPUs (Intel Xeon).", "Together these used 22 vCPU-minutes."]}}